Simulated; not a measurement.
{"material": "LaAlO₃/Na₀.₅Ag₀.₅TaO₃ on LaAlO₃(001)", "family": "junctions of perovskite oxides", "design": {"substrate": "LaAlO3", "face": "001", "first": "LaAlO3", "second": "Na0.5Ag0.5TaO3"}, "junction": "LaAlO₃/Na₀.₅Ag₀.₅TaO₃ on LaAlO₃(001)", "structure": "perovskite", "substrate": "LaAlO₃", "face": "(001)", "method": {"program": "dft", "version": "0.2.0 for most permittivities and relaxations of superlattices", "settings": "PAW at 520 eV. Each layer is relaxed in r²SCAN as a strained bulk crystal. Its band edges are those of a dielectric-dependent hybrid, which is PBE0 with its share of exact exchange set once to the inverse of the layer's electronic permittivity in r²SCAN. r²SCAN adds the shifts from a finer k-mesh and from spin–orbit coupling. The potentials at the atoms of an r²SCAN superlattice line up the two layers, whose middles are held while the interfaces relax, and the barriers are the mean of its two interfaces'."}, "check_against_measurements": {"summary": "The barrier for holes was compared with five measured junctions (Schafranek et al., 2011; Treske et al., 2015; Baniecki et al., 2017; Kim et al., 2019; Hoffmann et al., 2026), which are too few for a verdict. Two of the five are photoemission values that their authors think 0.3 and 0.4 eV too small, and two more junctions were left out since laboratories disagree. Its mean error was 0.58 eV in a value, more than the measured values' mean size of 0.34 eV, and 0.43 eV in a change between two junctions, which beats predicting no change (0.73 eV) only through one of the five. Two barriers calculated as 1.1 eV were measured as 0.16 and 0.30 eV, and one calculated as −0.54 eV as 0.15 eV. HSE06, which hadn't been chosen beforehand, did better on the same five, with 0.37 eV in a value and 0.16 eV in a change. The barrier for electrons did worse than predicting no change, with a mean error of 1.2 eV on six junctions, whose values were derived from valence offsets and gaps, or from tunnelling fits that their authors call underestimates (Kim et al., 2017 and 2019; Cho et al., 2021). Alloys and the gaps are unchecked.", "properties": {"barrier for holes": {"bar": "missed, with too few cases, an error in a change of 0.43 eV, against a bar of 0.35 and 0.73 for predicting no change, and an error in a value of 0.58 eV, against a bar of 0.17", "least_change_taken_as_resolved": "0.75 eV"}}, "failed": {"barrier for electrons": "an error in a change of 0.83 eV, against a bar of 0.13 and 0.27 for predicting no change"}}, "warnings": "An alloy is one small ordered cell, the interfaces are undoped, and the atoms don't vibrate. Whether a layer could be grown, or would relax its strain, separate or take another structure, is untested. Each bulk layer keeps a centre of inversion, so a ferroelectric is calculated unpolarised. The superlattice's free planes can polarise. In five junctions with a titanate, barring their moves in the plane changed the r²SCAN line-up by up to 0.05 eV. Relaxed in the DFT code's r²SCAN, eleven alloys' lattice constants lay from 0.1% below to 0.8% above the interpolated ones, so an alloy's strains can be out by that much. Two B cations in equal amounts are in rock-salt order, whose gap may be far from a random alloy's. The layers share an AO plane at one interface and a BO₂ plane at the other, and the barriers are the mean of the two. Those planes leave no charge even where the cations' valences differ, so any electron gas is left out.", "definitions": "The barrier for electrons is the second layer's conduction edge less the first's, and that for holes is the first's valence edge less the second's. Of the four methods, the last is the result, and the only one that the check against measurements speaks of. The substrate only sets the lattice in the plane. Strain is positive under tension, against a lattice that in an alloy is interpolated linearly between calculated ones.", "barriers_from_the_first_layer_into_the_second_eV": {"r²SCAN": {"electrons": -1.597, "holes": -0.545}, "HSE06": {"electrons": -1.456, "holes": -0.521}, "dielectric-dependent hybrid": {"electrons": -1.57, "holes": -0.796}, "that hybrid with spin–orbit coupling": {"electrons": -1.664, "holes": -0.895}}, "calculated_alignment": "straddling (type I)", "layers": [{"material": "LaAlO₃", "is_an_ordered_model_of_an_alloy": false, "strains_along_the_cell_vectors_in_the_plane_percent": [0.0, 0.0], "principal_strains_in_the_plane_percent": [-0.0, -0.0], "strain_along_the_growth_percent": -0.12, "mean_bonds_A": {"Al–O": 1.902}, "mean_B_O_B_angles_degrees": {"in the plane": 171.7, "across the plane": 168.6}, "electronic_permittivity_r2scan": 4.4, "share_of_exact_exchange": 0.227, "orbitals_of_the_edges_r2scan": {"valence": {"O 2p": 0.941, "La 5d": 0.051}, "conduction": {"O 2s": 0.064, "O 2p": 0.017, "La 5d": 0.891, "La 4f": 0.027}}, "gap_eV": {"r²SCAN": 4.238, "HSE06": 5.136, "dielectric-dependent hybrid": 5.679, "that hybrid with spin–orbit coupling": 5.68}, "structure_before_relaxing_A": {"symbols": ["O", "O", "O", "O", "O", "O", "O", "O", "O", "O", "O", "O", "Al", "Al", "Al", "Al", "La", "La", "La", "La"], "cell": [[5.363, 0.0, 0.0], [0.0, 5.363, 0.0], [0.0, 0.0, 7.584]], "positions": [[1.206675, 1.474825, -0.189611], [3.888175, 1.206675, 0.189611], [1.474825, 4.156325, -0.189611], [4.156325, 3.888175, 0.189611], [0.268135, 0.0, 1.896], [2.413365, 2.6815, 1.896], [1.206675, 1.474825, 3.981611], [3.888175, 1.206675, 3.602389], [1.474825, 4.156325, 3.981611], [4.156325, 3.888175, 3.602389], [-0.268135, 0.0, 5.688], [2.949635, 2.6815, 5.688], [0.0, 0.0, 0.0], [2.6815, 2.6815, 0.0], [0.0, 0.0, 3.792], [2.6815, 2.6815, 3.792], [2.6815, 0.0, 1.896], [0.0, 2.6815, 1.896], [2.6815, 0.0, 5.688], [0.0, 2.6815, 5.688]]}, "structure_after_relaxing_A": {"symbols": ["O", "O", "O", "O", "O", "O", "O", "O", "O", "O", "O", "O", "Al", "Al", "Al", "Al", "La", "La", "La", "La"], "cell": [[5.363, 0.0, 0.0], [0.0, 5.363, 0.0], [0.0, 0.0, 7.57505]], "positions": [[1.338779, 1.342792, 7.438268], [4.020279, 1.338708, 0.136782], [1.342721, 4.024292, 7.438268], [4.024221, 4.020208, 0.136782], [0.189403, 0.000193, 1.893763], [2.492097, 2.681693, 1.893763], [1.338779, 1.342792, 3.924307], [4.020279, 1.338708, 3.650743], [1.342721, 4.024292, 3.924307], [4.024221, 4.020208, 3.650743], [5.173597, -0.000193, 5.681288], [2.870903, 2.681307, 5.681288], [0.0, -0.0, 0.0], [2.6815, 2.6815, 0.0], [0.0, -0.0, 3.787525], [2.6815, 2.6815, 3.787525], [2.685952, -0.001027, 1.893763], [-0.004452, 2.680473, 1.893763], [2.677048, 0.001027, 5.681288], [0.004452, 2.682527, 5.681288]]}}, {"material": "Na₀.₅Ag₀.₅TaO₃", "is_an_ordered_model_of_an_alloy": true, "strains_along_the_cell_vectors_in_the_plane_percent": [-2.88, -2.88], "principal_strains_in_the_plane_percent": [-2.88, -2.88], "strain_along_the_growth_percent": 1.92, "mean_bonds_A": {"Ta–O": 1.971}, "mean_B_O_B_angles_degrees": {"in the plane": 152.1, "across the plane": 165.6}, "electronic_permittivity_r2scan": 5.43, "share_of_exact_exchange": 0.184, "orbitals_of_the_edges_r2scan": {"valence": {"O 2p": 0.432, "Ag 4d": 0.566}, "conduction": {"O 2p": 0.01, "Ta 5d": 0.964, "Ag 4d": 0.025}}, "gap_eV": {"r²SCAN": 2.097, "HSE06": 3.159, "dielectric-dependent hybrid": 3.313, "that hybrid with spin–orbit coupling": 3.121}, "structure_before_relaxing_A": {"symbols": ["O", "O", "O", "O", "O", "O", "O", "O", "O", "O", "O", "O", "Ta", "Ta", "Ta", "Ta", "Na", "Ag", "Na", "Ag"], "cell": [[5.363, 0.0, 0.0], [0.0, 5.363, 0.0], [0.0, 0.0, 7.948116]], "positions": [[1.206675, 1.474825, -0.198685], [3.888175, 1.206675, 0.198685], [1.474825, 4.156325, -0.198685], [4.156325, 3.888175, 0.198685], [0.268174, 0.0, 1.987029], [2.413326, 2.6815, 1.987029], [1.206675, 1.474825, 4.172743], [3.888175, 1.206675, 3.775373], [1.474825, 4.156325, 4.172743], [4.156325, 3.888175, 3.775373], [-0.268174, 0.0, 5.961087], [2.949674, 2.6815, 5.961087], [0.0, 0.0, 0.0], [2.6815, 2.6815, 0.0], [0.0, 0.0, 3.974058], [2.6815, 2.6815, 3.974058], [2.6815, 0.0, 1.987029], [0.0, 2.6815, 1.987029], [2.6815, 0.0, 5.961087], [0.0, 2.6815, 5.961087]]}, "structure_after_relaxing_A": {"symbols": ["O", "O", "O", "O", "O", "O", "O", "O", "O", "O", "O", "O", "Ta", "Ta", "Ta", "Ta", "Na", "Ag", "Na", "Ag"], "cell": [[5.363, 0.0, 0.0], [0.0, 5.363, 0.0], [0.0, 0.0, 7.959854]], "positions": [[1.063027, 1.618456, 7.680549], [3.695876, 1.014401, 0.002031], [1.667124, 4.348599, 7.957823], [4.299973, 3.744544, 0.279305], [0.148544, 0.202249, 1.989964], [2.477184, 2.536618, 1.989964], [1.063027, 1.618456, 4.259232], [3.695876, 1.014401, 3.977896], [1.667124, 4.348599, 3.981958], [4.299973, 3.744544, 3.700622], [5.214456, -0.202249, 5.969891], [2.885816, 2.826382, 5.969891], [0.0, 0.0, -0.0], [2.6815, 2.6815, -0.0], [0.0, 0.0, 3.979927], [2.6815, 2.6815, 3.979927], [2.706914, -0.027369, 1.989964], [0.054359, 2.625939, 1.989964], [2.656086, 0.027369, 5.969891], [-0.054359, 2.737061, 5.969891]]}}], "superlattice": {"thicknesses_A": {"LaAlO₃": 20.8, "Na₀.₅Ag₀.₅TaO₃": 25.9}, "atoms_held": [1, 3, 6, 8, 11, 14, 17, 20, 23, 26, 29, 31, 34, 36, 39, 42, 45, 48, 51, 53, 56, 59, 63, 66, 70, 73, 76, 79, 82, 85, 89, 92, 95, 98, 102, 105, 108, 111, 115, 118], "structure_before_relaxing_A": {"symbols": ["O", "O", "O", "O", "O", "O", "O", "O", "O", "O", "O", "O", "O", "O", "O", "O", "O", "O", "O", "O", "O", "O", "O", "O", "O", "O", "O", "O", "O", "O", "O", "O", "O", "Al", "Al", "Al", "Al", "Al", "Al", "Al", "Al", "Al", "Al", "Al", "La", "La", "La", "La", "La", "La", "La", "La", "La", "La", "La", "O", "O", "O", "O", "O", "O", "O", "O", "O", "O", "O", "O", "O", "O", "O", "O", "O", "O", "O", "O", "O", "O", "O", "O", "O", "O", "O", "O", "O", "O", "O", "O", "O", "O", "O", "O", "O", "O", "O", "Ta", "Ta", "Ta", "Ta", "Ta", "Ta", "Ta", "Ta", "Ta", "Ta", "Ta", "Ta", "Ta", "Na", "Na", "Na", "Ag", "Ag", "Ag", "Na", "Na", "Na", "Na", "Ag", "Ag", "Ag"], "cell": [[5.363, 0.0, 0.0], [0.0, 5.363, 0.0], [0.0, 0.0, 46.700913]], "positions": [[1.338779, 1.342792, 46.564131], [1.338779, 1.342792, 7.438268], [1.338779, 1.342792, 15.013318], [4.020279, 1.338708, 7.711832], [4.020279, 1.338708, 15.286882], [1.342721, 4.024292, 46.564131], [1.342721, 4.024292, 7.438268], [1.342721, 4.024292, 15.013318], [4.024221, 4.020208, 7.711832], [4.024221, 4.020208, 15.286882], [0.189403, 0.000193, 1.893763], [0.189403, 0.000193, 9.468813], [0.189403, 0.000193, 17.043863], [2.492097, 2.681693, 1.893763], [2.492097, 2.681693, 9.468813], [2.492097, 2.681693, 17.043863], [1.338779, 1.342792, 3.924307], [1.338779, 1.342792, 11.499357], [1.338779, 1.342792, 19.074407], [4.020279, 1.338708, 3.650743], [4.020279, 1.338708, 11.225793], [4.020279, 1.338708, 18.800843], [1.342721, 4.024292, 3.924307], [1.342721, 4.024292, 11.499357], [1.342721, 4.024292, 19.074407], [4.024221, 4.020208, 3.650743], [4.024221, 4.020208, 11.225793], [4.024221, 4.020208, 18.800843], [5.173597, 5.362807, 5.681288], [5.173597, 5.362807, 13.256338], [2.870903, 2.681307, 5.681288], [2.870903, 2.681307, 13.256338], [2.870903, 2.681307, 20.831388], [0.0, 0.0, -0.0], [0.0, 0.0, 7.57505], [0.0, 0.0, 15.1501], [2.6815, 2.6815, 7.57505], [2.6815, 2.6815, 15.1501], [0.0, 0.0, 3.787525], [0.0, 0.0, 11.362575], [0.0, 0.0, 18.937625], [2.6815, 2.6815, 3.787525], [2.6815, 2.6815, 11.362575], [2.6815, 2.6815, 18.937625], [2.685952, 5.361973, 1.893763], [2.685952, 5.361973, 9.468813], [2.685952, 5.361973, 17.043863], [5.358548, 2.680473, 1.893763], [5.358548, 2.680473, 9.468813], [5.358548, 2.680473, 17.043863], [2.677048, 0.001027, 5.681288], [2.677048, 0.001027, 13.256338], [0.004452, 2.682527, 5.681288], [0.004452, 2.682527, 13.256338], [0.004452, 2.682527, 20.831388], [1.063027, 1.618456, 22.542046], [1.063027, 1.618456, 30.5019], [1.063027, 1.618456, 38.461754], [3.695876, 1.014401, 22.823382], [3.695876, 1.014401, 30.783236], [3.695876, 1.014401, 38.74309], [3.695876, 1.014401, 0.002031], [1.667124, 4.348599, 22.81932], [1.667124, 4.348599, 30.779174], [1.667124, 4.348599, 38.739028], [4.299973, 3.744544, 23.100656], [4.299973, 3.744544, 31.06051], [4.299973, 3.744544, 39.020364], [4.299973, 3.744544, 0.279305], [0.148544, 0.202249, 24.811315], [0.148544, 0.202249, 32.771169], [0.148544, 0.202249, 40.731023], [2.477184, 2.536618, 24.811315], [2.477184, 2.536618, 32.771169], [2.477184, 2.536618, 40.731023], [1.063027, 1.618456, 27.080583], [1.063027, 1.618456, 35.040437], [1.063027, 1.618456, 43.000291], [3.695876, 1.014401, 26.799247], [3.695876, 1.014401, 34.759101], [3.695876, 1.014401, 42.718955], [1.667124, 4.348599, 26.803309], [1.667124, 4.348599, 34.763163], [1.667124, 4.348599, 42.723017], [4.299973, 3.744544, 26.521973], [4.299973, 3.744544, 34.481827], [4.299973, 3.744544, 42.441681], [5.214456, 5.160751, 20.831388], [5.214456, 5.160751, 28.791242], [5.214456, 5.160751, 36.751096], [5.214456, 5.160751, 44.71095], [2.885816, 2.826382, 28.791242], [2.885816, 2.826382, 36.751096], [2.885816, 2.826382, 44.71095], [0.0, 0.0, 22.821351], [0.0, 0.0, 30.781205], [0.0, 0.0, 38.741059], [2.6815, 2.6815, 22.821351], [2.6815, 2.6815, 30.781205], [2.6815, 2.6815, 38.741059], [2.6815, 2.6815, -0.0], [0.0, 0.0, 26.801278], [0.0, 0.0, 34.761132], [0.0, 0.0, 42.720986], [2.6815, 2.6815, 26.801278], [2.6815, 2.6815, 34.761132], [2.6815, 2.6815, 42.720986], [2.706914, 5.335631, 24.811315], [2.706914, 5.335631, 32.771169], [2.706914, 5.335631, 40.731023], [0.054359, 2.625939, 24.811315], [0.054359, 2.625939, 32.771169], [0.054359, 2.625939, 40.731023], [2.656086, 0.027369, 20.831388], [2.656086, 0.027369, 28.791242], [2.656086, 0.027369, 36.751096], [2.656086, 0.027369, 44.71095], [5.308641, 2.737061, 28.791242], [5.308641, 2.737061, 36.751096], [5.308641, 2.737061, 44.71095]]}, "structure_after_relaxing_A": {"symbols": ["O", "O", "O", "O", "O", "O", "O", "O", "O", "O", "O", "O", "O", "O", "O", "O", "O", "O", "O", "O", "O", "O", "O", "O", "O", "O", "O", "O", "O", "O", "O", "O", "O", "Al", "Al", "Al", "Al", "Al", "Al", "Al", "Al", "Al", "Al", "Al", "La", "La", "La", "La", "La", "La", "La", "La", "La", "La", "La", "O", "O", "O", "O", "O", "O", "O", "O", "O", "O", "O", "O", "O", "O", "O", "O", "O", "O", "O", "O", "O", "O", "O", "O", "O", "O", "O", "O", "O", "O", "O", "O", "O", "O", "O", "O", "O", "O", "O", "Ta", "Ta", "Ta", "Ta", "Ta", "Ta", "Ta", "Ta", "Ta", "Ta", "Ta", "Ta", "Ta", "Na", "Na", "Na", "Ag", "Ag", "Ag", "Na", "Na", "Na", "Na", "Ag", "Ag", "Ag"], "cell": [[5.363, 0.0, 0.0], [0.0, 5.363, 0.0], [0.0, 0.0, 46.700913]], "positions": [[1.254264, 1.370758, 46.537475], [1.338779, 1.342792, 7.438268], [1.330651, 1.349708, 15.004932], [4.020279, 1.338708, 7.711832], [4.012196, 1.3302, 15.263367], [1.392248, 4.128903, 46.685359], [1.342721, 4.024292, 7.438268], [1.345281, 4.026647, 15.012754], [4.024221, 4.020208, 7.711832], [4.026509, 4.016855, 15.266329], [0.200697, 0.071597, 1.918447], [0.189403, 0.000193, 9.468813], [0.16807, 0.0051, 17.02492], [2.489891, 2.613364, 1.927155], [2.492097, 2.681693, 9.468813], [2.520851, 2.671895, 17.02514], [1.365383, 1.317629, 3.976278], [1.338779, 1.342792, 11.499357], [1.335566, 1.344962, 19.015532], [4.042918, 1.361317, 3.700478], [4.020279, 1.338708, 11.225793], [4.064271, 1.378356, 18.813555], [1.320739, 3.993738, 3.911844], [1.342721, 4.024292, 11.499357], [1.312625, 3.990175, 19.007122], [4.001276, 4.035627, 3.644982], [4.024221, 4.020208, 11.225793], [4.033174, 4.011282, 18.789541], [5.17372, 5.341014, 5.688467], [5.173597, 5.362807, 13.256338], [2.871809, 2.702078, 5.695467], [2.870903, 2.681307, 13.256338], [2.830134, 2.670652, 20.873703], [-0.013455, -0.008936, -0.072545], [0.0, 0.0, 7.57505], [-0.004563, 0.000474, 15.142407], [2.6815, 2.6815, 7.57505], [2.686821, 2.679747, 15.142493], [0.000784, 0.001501, 3.800244], [0.0, 0.0, 11.362575], [0.011762, 0.001245, 18.909433], [2.684042, 2.671832, 3.825394], [2.6815, 2.6815, 11.362575], [2.674166, 2.677276, 18.909097], [2.67304, 5.357181, 1.933228], [2.685952, 5.361973, 9.468813], [2.689249, 5.361845, 17.079022], [5.363903, 2.661227, 1.937426], [5.358548, 2.680473, 9.468813], [5.368437, 2.680977, 16.990657], [2.680589, -0.007056, 5.701672], [2.677048, 0.001027, 13.256338], [0.004669, 2.678833, 5.701019], [0.004452, 2.682527, 13.256338], [-0.008846, 2.695315, 20.568291], [0.994577, 1.667298, 22.61963], [1.063027, 1.618456, 30.5019], [1.056438, 1.616178, 38.44895], [3.664218, 0.97594, 22.942002], [3.695876, 1.014401, 30.783236], [3.687145, 1.018392, 38.747152], [3.983851, 1.250634, 0.155606], [1.655459, 4.329871, 22.723884], [1.667124, 4.348599, 30.779174], [1.660949, 4.343103, 38.725107], [4.375118, 3.650061, 22.911144], [4.299973, 3.744544, 31.06051], [4.279948, 3.743522, 39.030828], [4.092138, 3.99836, 0.282827], [0.179087, 0.122857, 24.818358], [0.148544, 0.202249, 32.771169], [0.161234, 0.19741, 40.736002], [2.487513, 2.655601, 24.820039], [2.477184, 2.536618, 32.771169], [2.424763, 2.536437, 40.696761], [1.061541, 1.629537, 27.046639], [1.063027, 1.618456, 35.040437], [1.053664, 1.619188, 43.031802], [3.697121, 1.022005, 26.761388], [3.695876, 1.014401, 34.759101], [3.673241, 1.015238, 42.670083], [1.678422, 4.365235, 26.865638], [1.667124, 4.348599, 34.763163], [1.633419, 4.329805, 42.751132], [4.316944, 3.73724, 26.553415], [4.299973, 3.744544, 34.481827], [4.269373, 3.752442, 42.435357], [5.194423, 5.327932, 20.873732], [5.196937, 5.178996, 28.79136], [5.214456, 5.160751, 36.751096], [5.151584, 5.199608, 44.741062], [2.893284, 2.805564, 28.793774], [2.885816, 2.826382, 36.751096], [2.934736, 2.794502, 44.643073], [-0.009435, -0.003783, 22.820526], [0.0, 0.0, 30.781205], [-0.003663, -0.002429, 38.803962], [2.68205, 2.662512, 22.823732], [2.6815, 2.6815, 30.781205], [2.670227, 2.678423, 38.683542], [2.677658, 2.686718, -0.195187], [-0.001275, -0.000245, 26.811191], [0.0, 0.0, 34.761132], [-0.030801, -0.001777, 42.846001], [2.68141, 2.695554, 26.814746], [2.6815, 2.6815, 34.761132], [2.657535, 2.675694, 42.593952], [2.657202, 5.315397, 24.849591], [2.706914, 5.335631, 32.771169], [2.687151, 5.321941, 40.720022], [0.027318, 2.617463, 24.828773], [0.054359, 2.625939, 32.771169], [0.00207, 2.595839, 40.739303], [2.69339, 0.000895, 20.594735], [2.667445, 0.041083, 28.804634], [2.656086, 0.027369, 36.751096], [2.629598, 0.028961, 44.696483], [5.320147, 2.738886, 28.797395], [5.308641, 2.737061, 36.751096], [5.370744, 2.731668, 44.808536]]}}, "run_times": ["r²SCAN relaxation of a strained layer in the DFT code, 4 runs (20 atoms): 16 to 69 s each on 16 vCPUs (AMD EPYC, Intel Xeon).", "r²SCAN bands and permittivity of a strained layer in the DFT code, 2 runs (20 atoms): 68 to 165 s each on 16 vCPUs (AMD EPYC).", "r²SCAN, HSE06, dielectric-dependent hybrid and spin–orbit levels of a strained layer in the DFT code, 2 runs (20 atoms): 105 to 171 s each on 16 vCPUs (AMD EPYC).", "r²SCAN relaxation of the superlattice (120 atoms): 167 s on 16 vCPUs (AMD EPYC)."]}